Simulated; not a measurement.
{"formula": "KLaTe2", "space_group": "R-3m", "property": "infrared spectrum", "method": {"name": "r²SCAN+rVV10, from the harmonic vibrations at Γ and the Born charges, with the response to a field in r²SCAN", "program": "dft", "known_error": "In our tests of r²SCAN on 200 measured infrared and Raman lines of 41 crystals, half of the frequencies were within 1.6% and nine in ten within 7%, soft ones worst, but no intensity was compared with a measurement."}, "notes": ["By symmetry, the optical modes are A1g + Eg, seen in Raman spectra alone; and 2A2u + 2Eu, seen in infrared spectra alone.", "Only a few kinds of bond are examined in naming a mode's motion, so it may also stretch others.", "The lines are at their harmonic, transverse frequencies. Stability away from Γ wasn't calculated. Intensities are areas, averaged over directions and for a mole of the formula as it's written. A relative one has the largest as 100, and is null where symmetry forbids the line. Brackets give the direction of the field that is absorbed. Only the main shares of the kinetic energy are given.", "The values leave out spin–orbit coupling.", "The remaining notes are on the crystal's structure and ground state.", "The gap in r²SCAN+rVV10 is typically 20 to 30% too narrow, by our tests.", "With spin–orbit coupling a gap in r²SCAN+rVV10 is usually too narrow, so it needn't be nearer the real one than the gap without."], "structure": {"cell": {"a": 4.686, "c": 24.219}, "sites": [["K", "3a", 0, 0, 0], ["La", "3b", 0, 0, 0.5], ["Te", "6c", 0, 0, 0.2402]], "relaxed_in": "r²SCAN+rVV10", "starting_structure": "a measured one from the Crystallography Open Database"}, "values": {"infrared_active_lines": 4, "strongest_line_cm-1": 113, "its_intensity_km_per_mol": 496, "total_intensity_km_per_mol": 697, "highest_polar_longitudinal_frequency_cm-1": 165, "lines": [{"frequency_cm-1": 89, "symmetry": "Eg", "relative_intensity": null, "raman_active": true, "kinetic_energy": "Te 100%"}, {"frequency_cm-1": 93, "symmetry": "Eu (⊥ c)", "relative_intensity": 12, "raman_active": false, "kinetic_energy": "K 58%, La 40%"}, {"frequency_cm-1": 109, "symmetry": "A1g", "relative_intensity": null, "raman_active": true, "kinetic_energy": "Te 100%"}, {"frequency_cm-1": 113, "symmetry": "Eu (⊥ c)", "relative_intensity": 100, "raman_active": false, "kinetic_energy": "Te 38%, K 33%, La 28%", "motion": "stretches La–Te"}, {"frequency_cm-1": 127, "symmetry": "A2u (∥ c)", "relative_intensity": 28, "raman_active": false, "kinetic_energy": "K 68%, Te 26%"}, {"frequency_cm-1": 150, "symmetry": "A2u (∥ c)", "relative_intensity": 1, "raman_active": false, "kinetic_energy": "La 62%, K 23%, Te 15%", "motion": "stretches La–Te"}]}, "ground_state": {"method": "r²SCAN+rVV10", "program": "dft", "energy_above_hull_meV_per_atom": 0, "magnetic_order": "none"}, "notes_on_the_results": {"notes": ["The Born charges, as means over directions and each element's atoms, are 1.24 for K, 3.58 for La and −2.41 for Te. A line's dipole needn't follow from the mean Born charges, since their principal values run from 1.01 to 1.69 for K, from 1.85 to 4.44 for La and from −2.72 to −1.77 for Te."]}, "run_times": {"this_property": ["r²SCAN+rVV10 finite-difference Γ-point phonons with their ground state (4 atoms, 108 k-points): 18 s on 4 vCPUs (AMD EPYC).", "r²SCAN DFPT permittivity and Born charges with their ground state (4 atoms, 108 k-points, further k-points of its own for the field's response): 37 s on 4 vCPUs (AMD EPYC).", "Together these used 3.7 vCPU-minutes."]}}